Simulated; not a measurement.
{"formula": "MgBeSn2As4", "space_group": "I-4", "property": "Mössbauer parameters", "of": {"nucleus": "119Sn"}, "method": {"name": "r²SCAN+rVV10", "program": "dft", "known_error": "In our tests its isomer shifts missed 27 measured ones by 0.12 mm/s on average, and its splittings were typically a quarter off, and too large for tin(II)."}, "notes": ["The parameters are for atoms at rest. The splitting has the sign of eQVzz, for the excited nucleus's tabulated quadrupole moment Q of −132 mb (Stone, IAEA, INDC(NDS)-0833, 2021). A site's number counts its element's sites in the structure's order.", "The isomer shift is against CaSnO₃ or SnO₂, from the density at the nucleus by a straight line that is fitted to measured shifts. How well it ranks similar crystals hasn't been tested.", "Spin–orbit coupling is left out, which can move the gradients at and beside Sn. In our tests it moved some heavy elements' by next to nothing, and Bi's in Bi₂Se₃ by over half.", "The remaining notes are on the crystal's structure and ground state.", "With spin–orbit coupling a gap in r²SCAN+rVV10 is usually too narrow, so it needn't be nearer the real one than the gap without."], "caution": "The crystal's structure or ground state is in some doubt; see the notes after the results.", "structure": {"cell": {"a": 5.788, "c": 11.727}, "sites": [["Mg", "2a", 0, 0, 0], ["Be", "2c", 0, 0.5, 0.25], ["Sn", "2b", 0, 0, 0.5], ["Sn", "2d", 0, 0.5, 0.75], ["As", "8g", 0.2216, 0.2729, 0.1341]], "relaxed_in": "r²SCAN+rVV10", "starting_structure": "a calculated one from the Open Quantum Materials Database"}, "values": {"sites": {"Sn1": {"isomer_shift_mm_per_s": 1.75, "quadrupole_splitting_mm_per_s": 0.2, "Vzz_1e21_V_per_m2": -2.39, "asymmetry": 0, "Vzz_axis": "along c"}, "Sn2": {"isomer_shift_mm_per_s": 1.79, "quadrupole_splitting_mm_per_s": -0.31, "Vzz_1e21_V_per_m2": 3.76, "asymmetry": 0, "Vzz_axis": "along c"}}, "mean_isomer_shift_mm_per_s": 1.77}, "ground_state": {"method": "r²SCAN+rVV10", "program": "dft", "energy_above_hull_meV_per_atom": 23, "magnetic_order": "none"}, "notes_on_the_results": {"notes": ["By Löwdin's projections, Sn1's valence shell holds 1.30 s and 2.26 p electrons, of which the p orbital along the axis of Vzz holds 0.76 electrons, and the two across it 0.75 each on average; Sn2's valence shell holds 1.32 s and 2.21 p electrons, of which the p orbital along the axis of Vzz holds 0.73 electrons, and the two across it 0.74 each on average. These counts move charge from anions to cations, so they compare only between sites with like neighbours, and to about 0.03 electron. So small an imbalance says little about the gradient. In a few test crystals an s electron was worth about +3.6 mm/s of shift, and a p electron −0.4.", "The remaining notes are on the crystal's structure and ground state.", "At its size, the gap in r²SCAN+rVV10 is typically 20 to 40% too narrow, by our tests, and can be under half the real one."]}, "run_times": {"this_property": ["r²SCAN+rVV10 single point with electric field gradients (8 atoms, 200 k-points): 25 s on 4 vCPUs (AMD EPYC).", "r²SCAN+rVV10 single point (8 atoms, 200 k-points): 31 s on 4 vCPUs (Intel Xeon).", "Together these used 3.7 vCPU-minutes."]}}